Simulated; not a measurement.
{"formula": "AgMnO4", "space_group": "P2_1/c", "property": "point defect", "of": {"defect": "interstitial Mn"}, "method": {"name": "r²SCAN supercell at one k-point, searched from several starting structures in PBEsol, relaxed in VASP, given its energies by single points in our DFT code, corrected for its size, and set against HSE06's band edges", "program": "VASP 6.6.1 for the supercells' structures, with our DFT code for their energies, our DFT code for the band edges and the permittivity, and pydefect 0.10.1 for the correction", "known_error": "This sort of defect wasn't checked systematically, but donors' levels deeper than 0.1 eV were 0.4 eV from measured ones on average, and anion vacancies' 0.6 eV; formation energies were 0.5 eV off for Schottky and Frenkel pairs, nearly all in halides, and a like calculation of neutral oxygen vacancies was 0.8 eV off. All those tests but the oxygen vacancies' had VASP's energies for the supercells, and not our DFT code's. The cells weren't relaxed again in our DFT code, which would usually change the energies only slightly. A capture's relaxation and emission peak are more sensitive to that."}, "notes": ["Those differ slightly, which adds to the error of any difference between the runs, and can by itself fail a check.", "Charges from +3 to −3 were calculated, in a supercell of 96 atoms whose images lie 11.1 Å apart. There, at one mean-value k-point, away from Γ, VASP relaxed 30 defect structures with PBEsol, and then, with r²SCAN, the best at each charge that the defect held. A relaxation stops, often at its first step in the second functional, once it is predicted to gain under 4 meV more in the first or 8 meV in the second, and that gain is counted. One that runs out of steps may have up to 50 meV left. The size correction (after Kumagai and Oba) uses a static permittivity of 9.5 to 12.7 by axis.", "The remaining notes are on the crystal's structure and ground state.", "r²SCAN puts Cu's and Ag's filled d levels too high, so such a compound's gap is typically 0.8 to 1.5 eV too narrow, and can close."], "caution": "Some of these results are doubtful; see the notes after them.", "structure": {"cell": {"a": 5.568, "b": 8.269, "c": 8.687, "beta": 126.11}, "sites": [["Ag", "4e", 0.0986, 0.0395, 0.343], ["Mn", "4e", 0.3915, 0.6884, 0.6532], ["O", "4e", 0.1973, 0.646, 0.0892], ["O", "4e", 0.23, 0.5612, 0.4826], ["O", "4e", 0.2818, 0.2264, 0.788], ["O", "4e", 0.4212, 0.6152, 0.8369]], "relaxed_in": "r²SCAN", "starting_structure": "a measured one from the Crystallography Open Database"}, "values": {"host_band_gap_eV": 1.44, "stable_charges": [2, 1, 0], "transition_levels": [{"charges": "+2/+1", "above_valence_band_eV": 0.61, "below_conduction_band_eV": 0.83}, {"charges": "+1/0", "above_valence_band_eV": 0.97, "below_conduction_band_eV": 0.47}], "formation_energy_with_fermi_level_at_valence_band_top_eV": {"+2": 1.0, "+1": 1.61, "0": 2.58, "-1": 4.57}, "formation_energy_with_fermi_level_in_mid_gap_eV": 2.33, "growth_for_these_energies": {"chemical_potentials_from_elements_at_0_K_eV": {"Mn": -6.03}, "in_equilibrium_with": ["the phases into which the crystal would decompose, in its place", "solid MnO₂ from the Materials Project"]}, "unpaired_electrons": {"+2": null, "+1": null, "0": 5}, "capture_of_a_carrier": {"charge_before": 2, "captures": "electron", "zero_phonon_line_eV": 0.83, "relaxation_energy_eV": 0.09, "mean_phonon_energy_meV": null, "huang_rhys_factor": null, "classical_barrier_to_nonradiative_capture_eV": null, "emission_peak_if_radiative_eV": 0.74, "emission_width_at_300_K_eV": 0.16}}, "ground_state": {"method": "r²SCAN", "program": "our DFT code", "energy_above_hull_meV_per_atom": 75, "magnetic_order": "none"}, "notes_on_the_results": {"notes": ["Aligned by the mean electrostatic potential, HSE06's valence-band top lies 0.52 eV below r²SCAN's, and its conduction-band bottom 0.21 eV above r²SCAN's, whose gap is 0.71 eV with the supercell's settings. Unless it is said below, a deep level stays put while those edges move, so its depth changes by that edge's shift.", "The formation energies and levels are from single points in our DFT code with r²SCAN, at the same k-point, on the structures that VASP relaxed: the perfect cell's and the defect's at charges of +3, +2, +1, 0 and −1. The elements' energies are our DFT code's too, as the chemical potentials are. The structures, the spins, the orbitals that decide which states count and the relaxation that follows a capture are VASP's. So are r²SCAN's own gap and band edges above.", "At a charge of +2, with three unpaired electrons and 61% of the atoms' spin on one Mn, it has 5 O at 1.88 to 1.98 Å. At a charge of +1, with two unpaired electrons and 79% of the atoms' spin on two Mn, it has 5 O at 1.87 to 1.99 Å. At a charge of 0, with five unpaired electrons and 44% of the atoms' spin on one Mn, it has 5 O at 1.88 to 2.01 Å.", "By these energies the crystal can't form from O₂ at 1000 K and 1 bar (−1.10 eV for O), so, of the growths that its competing phases allow, the one that needs the least of that gas is taken, whether or not it is the best. These energies put the crystal 68 meV per atom above its competing phases of other formulas, so it is taken as level with them, which narrows the chemical potentials' range or fixes them. From its element at 0 K, whatever else that would form, it costs 6.02 eV less.", "At a charge of +2 the defect can capture an electron from the conduction-band bottom, which frees 0.83 eV. The atoms then move, by 1.8 amu^½ Å in mass-weighted distance, and give 0.09 eV to phonons, so the emission peaks at 0.74 eV. Of that relaxation, 0.04 eV is the correction for the cell's size, mostly for the ions' polarisation beyond it. The motion and its forces are only those within the cell. They relax too little within the cell for the phonons' energy to be told from noise, but by a classical estimate the band is 0.16 eV wide at half its height at 300 K. As it came, that energy is 61 meV, for a Huang–Rhys factor of 1.5, which is only for information. The two states' parabolas cross 1.5 eV up, which is the classical barrier to capture without light. Any error in HSE06's gap passes into these energies. This isn't the light of a transition within Mn's own d or f shells, which wasn't calculated. With so little relaxation the barrier can't be told from noise either. In our tests in GaN, this method's emission peaks were 0.15 to 0.9 eV too low.", "Where Mn has a partly filled d or f shell, its levels are less sure, since r²SCAN misplaces such a shell. The spin isn't settled, since with five unpaired electrons the charge of +2 lies only about 0.11 eV higher than with three; and with four unpaired electrons the charge of +1 lies only about 0.02 eV higher than with two.", "With the Fermi level at the valence-band top, the formation energy is 2.19 eV at a charge of +3. By these runs that charge is never stable, and in a larger cell the defect may not keep it.", "No growth is in equilibrium with so unstable a crystal. Its own atoms' chemical potentials are on average 0.07 eV higher than those that are used, and one element's may be many times that, which would shift the formation energies, but not the levels.", "At a charge of −1, where it isn't stable, the last carriers may be the band's own, which only so small a cell holds near the defect. Only its likeliest places were calculated, so a lower one may have been missed. Only the nearest neighbours are listed, so longer bonds may be left out.", "Another form of this crystal is 5 meV per atom lower, so this one may be unstable to a distortion that this supercell can't hold."]}, "run_times": {"this_property": ["Our DFT code, r²SCAN single point (24 atoms, 36 k-points): 14 s on 4 vCPUs (Intel Xeon 6975P-C).", "Our DFT code, HSE06 single point with band energies (24 atoms, 54 k-points, bands at 2 k-points): 3.3 min on 16 vCPUs (AMD EPYC).", "Our DFT code, r²SCAN single point with band energies (24 atoms, 60 k-points, bands at 4 k-points): 20 s on 16 vCPUs (Intel Xeon).", "Our DFT code, r²SCAN DFPT Γ-point phonons, permittivity and Born charges with their ground state (24 atoms, 120 k-points, further k-points of its own for the field's response): 10 min on 16 vCPUs (Intel Xeon).", "pydefect, finite-size charge corrections, 35 runs: 2 to 4 s each on 4 vCPUs, summing to 87 s.", "Our DFT code, r²SCAN single point, 5 runs (1 k-point): from 2.4 min (96 atoms) to 10 min (97 atoms, spin-polarised, charged cell) on 4 vCPUs (Intel Xeon), summing to 41 min.", "Our DFT code, r²SCAN single point (97 atoms, 1 k-point, spin-polarised, charged cell): 16 min on 16 vCPUs (Intel Xeon).", "Our DFT code, r²SCAN single point, with its SCF unconverged (97 atoms, 1 k-point, spin-polarised, charged cell): 30 min on 4 vCPUs (Intel Xeon).", "Its runs, timed or not, include those on the perfect crystal, and any on an element, but not those behind its hull of competing phases."]}}